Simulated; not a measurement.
{"formula": "C10H10Li2O8S2", "space_group": "P2_1/c", "property": "orbital make-up of the electronic states", "method": {"name": "r²SCAN+rVV10, with Löwdin's projections of the states", "program": "our DFT code", "known_error": "In our tests on 61 crystals, our DFT code and VASP agreed within 0.05 eV on a centre and 1 point on a share nine times in ten, but another choice of orbitals often changes a share by 10 to 60% of itself, and typically moves a centre by 0.1 eV, or by 0.3 for an early metal's d and 0.7 for a metal's p."}, "notes": ["Our DFT code projects the states on free atoms' orbitals, made orthogonal by Löwdin's method, and our own script averages over energy, so counts and shares are approximate.", "A shell's centre is the mean energy of the middle 80% of its filled states, over all its element's atoms, and its marks are the means around their 10% and 90% points. Its count includes its share of the bonds, so a formally empty shell has one too.", "Energies are from the valence-band top, and states are counted down to −12 eV. A shell may have gaps between its marks, so its centre is a mean and needn't be a level. Weight in a distant band can pull a mark far out, and the centre too.", "The shares of the highest filled and the lowest empty state are means over any states that are degenerate with them. Those within 0.3 eV can differ, since a flatter band nearby can outweigh that state.", "The rest of the states lies in shells that aren't named, such as most elements' outer s, or in no orbital, as between the atoms. Most metals' empty p shells aren't projected on, so their neighbours' counts and shares take in part of that weight.", "The remaining notes are on the crystal's structure and ground state.", "The gap in r²SCAN+rVV10 is typically 20 to 30% too narrow, by our tests."], "caution": "Some of these results are doubtful; see the notes after them.", "structure": {"cell": {"a": 10.733, "b": 7.766, "c": 7.928, "beta": 102.41}, "sites": [["Li", "4e", 0.0882, 0.1491, 0.2518], ["H", "4e", 0.1174, 0.6072, 0.9415], ["H", "4e", 0.1331, 0.046, 0.5718], ["H", "4e", 0.2781, 0.6681, 0.8163], ["H", "4e", 0.3204, 0.2477, 0.0391], ["H", "4e", 0.4992, 0.5667, 0.8413], ["C", "4e", 0.3343, 0.5852, 0.4265], ["C", "4e", 0.3566, 0.7471, 0.3697], ["C", "4e", 0.4162, 0.1993, 0.0498], ["C", "4e", 0.436, 0.0301, 0.9945], ["C", "4e", 0.4825, 0.6959, 0.883], ["O", "4e", 0.0947, 0.6717, 0.3523], ["O", "4e", 0.1347, 0.0155, 0.4534], ["O", "4e", 0.148, 0.1206, 0.7907], ["O", "4e", 0.1653, 0.031, 0.0886], ["S", "4e", 0.1742, 0.5218, 0.4156]], "relaxed_in": "r²SCAN+rVV10", "starting_structure": "a measured one from the Crystallography Open Database"}, "values": {"filled_shells": {"H 1s": {"electrons_per_atom": 0.6, "centre_eV": -6.11, "lower_mark_eV": -9.6, "upper_mark_eV": -3.2}, "C 2p": {"electrons_per_atom": 2.9, "centre_eV": -4.65, "lower_mark_eV": -9.7, "upper_mark_eV": -0.9}, "O 2p": {"electrons_per_atom": 5.0, "centre_eV": -3.79, "lower_mark_eV": -7.6, "upper_mark_eV": -1.5}, "S 3p": {"electrons_per_atom": 1.5, "centre_eV": -7.25, "lower_mark_eV": -10.5, "upper_mark_eV": -4.9}}, "shares_within_0.3_eV_of_the_valence_band_top_percent": {"C 2p": 92, "O 2p": 7, "the rest": 1}, "shares_within_0.3_eV_of_the_conduction_band_bottom_percent": {"C 2p": 91, "O 2p": 3, "S 3p": 1, "the rest": 4}, "shares_of_the_highest_filled_state_percent": {"C 2p": 93, "O 2p": 7, "the rest": 1}, "shares_of_the_lowest_empty_state_percent": {"C 2p": 92, "O 2p": 3, "S 3p": 1, "the rest": 4}}, "ground_state": {"method": "r²SCAN+rVV10", "program": "our DFT code", "energy_above_hull_meV_per_atom": 151, "magnetic_order": "none"}, "notes_on_the_results": {"notes": ["What a shell has below the lowest energy that is counted, as in the 2s bands of N, O and F, is left out, so its count can be short. That limit may run through a band here, so the marks and centres of S 3p may depend on it."]}, "run_times": {"this_property": ["Our DFT code, r²SCAN+rVV10 single point with density of states (64 atoms, 48 k-points, 294-point k-mesh for the density of states): 1.8 min on 16 vCPUs (AMD EPYC)."]}}